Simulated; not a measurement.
{"formula": "Ba2YRhO6", "space_group": "Fm-3m", "property": "relaxed structure and formation energy", "method": {"name": "r²SCAN", "program": "dft", "known_error": "On oxides and halides in our tests, it missed measured formation enthalpies by 0.07 eV per atom and volumes by 1% on average. Its competing phases and elements may have used one too. Put on one zero, their energies agreed within 0.13 meV per atom in nine of ten, but about one magnetic run in fifty ended in another state."}, "notes": ["A learned potential took the relaxation's first steps, and DFT finished it. No distortion of lower symmetry was looked for, except any that an order of spins or orbitals brings, so the crystal may be unstable against one.", "The hull is built from a list of measured and predicted phases of these elements, in the same method. Most of those were relaxed by a learned potential and then loosely by DFT, which in a few left the potential's cell as it was.", "In our tests the cohesive energies of 22 transition metals missed by 0.4 eV per atom on average, and a compound carries its elements' errors in proportion.", "The states at the Fermi level are averaged over about 0.1 eV.", "The formation energy is relative to bcc Ba, hcp Y (ferromagnetic in r²SCAN, unlike the real metal; the moments lower that metal by about 40 meV per Y atom), fcc Rh and O₂ molecules.", "Our list of phases has no other structure of this formula, so none was compared.", "Without a U, r²SCAN can turn an insulating oxide or halide with moments into a metal.", "The calculation leaves out spin–orbit coupling, which is strong on Rh, and can change or remove the moments, and with them the order and any gap.", "r²SCAN can give a metal moments that are too large, or that the real one lacks, and can choose the wrong order."], "caution": "Some of these results are doubtful; see the notes after them.", "structure": {"cell": {"a": 8.334}, "sites": [["Ba", "8c", 0.25, 0.25, 0.25], ["Y", "4a", 0, 0, 0], ["Rh", "4b", 0.5, 0.5, 0.5], ["O", "24e", 0.2652, 0, 0]], "relaxed_in": "r²SCAN", "before_relaxation": {"source": "a calculated one from the Alexandria database", "space_group": "Fm-3m", "cell": {"a": 8.442}, "sites": [["Ba", "8c", 0.25, 0.25, 0.25], ["Y", "4a", 0, 0, 0], ["Rh", "4b", 0.5, 0.5, 0.5], ["O", "24e", 0.2642, 0, 0]]}}, "values": {"formation_energy_eV_per_atom": -2.566, "energy_above_hull_meV_per_atom": 0, "cohesive_energy_eV_per_atom": 5.63, "band_gap_eV": 0.0, "states_at_fermi_level_per_eV_per_atom": 0.34, "unenhanced_sommerfeld_coefficient_mJ_per_K2_per_mol_of_atoms": 0.79, "density_g_per_cm3": 6.45, "volume_Å3_per_atom": 14.47, "magnetic_order": "ferromagnetic", "kind_of_order_is_decided_in_this_method": true, "net_moment_μB_per_formula_unit": 2.0, "dimensions_of_bonding": 3, "is_polar": false, "nearest_neighbours_Å": {"Rh–O": 1.96, "Y–O": 2.21, "Ba–O": 2.95}, "neighbours": {"Ba": "12 O at 2.95 Å [BaO₁₂ cuboctahedron]", "Y": "6 O at 2.21 Å [YO₆ octahedron]", "Rh": "6 O at 1.96 Å [RhO₆ octahedron]", "O": "1 Rh at 1.96 Å, 1 Y at 2.21 Å and 4 Ba at 2.95 Å"}, "shortest_distances_of_other_pairs_Å": {"Ba–Y": 3.61, "Ba–Rh": 3.61}, "lowest_mixture_of_other_formulas": [{"formula": "Ba4Rh3O10", "space_group": "P2_1/c", "share_of_atoms": 0.523, "formation_energy_eV_per_atom": -2.0, "structure_is_by_analogy": true}, {"formula": "Y2O3", "space_group": "Ia-3", "share_of_atoms": 0.231, "formation_energy_eV_per_atom": -3.871, "structure_is_from": "the Materials Project"}, {"formula": "BaO2", "space_group": "I4/mmm", "share_of_atoms": 0.162, "formation_energy_eV_per_atom": -2.087, "structure_is_from": "the Materials Project"}, {"formula": "Ba3YRhO6", "space_group": "R-3c", "share_of_atoms": 0.085, "formation_energy_eV_per_atom": -2.76, "structure_is_by_analogy": true}], "energy_above_that_mixture_meV_per_atom": -56}, "notes_on_the_results": {"notes": ["Through its 12 O, Ba shares faces with 6 Ba, 4 Y and 4 Rh, and corners with 12 Ba. Through its 6 O, Y shares faces with 8 Ba, and corners with 6 Rh. Through its 6 O, Rh shares faces with 8 Ba, and corners with 6 Y.", "The relaxed crystal is itself among the listed phases, one from Alexandria.", "The Rh ions lie on a symmetry axis and, by a rough count from the net moment, may have their d level partly filled. Uniform strains that split it led to no clearly lower state, but no run started from a Jahn–Teller distortion that alternates from ion to ion. So r²SCAN could have missed a gap that needs such a distortion, or an order of the orbitals or charges."]}, "run_times": {"relaxation_and_ground_state": ["The learned potential PET-MAD, first guess at the structure, which DFT may not use (10 atoms): 10 s on 4 vCPUs (AMD EPYC).", "r²SCAN single point, 12 runs: from 6 s (10 atoms, 6×6×6 k-mesh, light settings) to 36 s (20 atoms, 108 k-points, spin-polarised, light settings) on 4 vCPUs (AMD EPYC), summing to 2.4 min.", "r²SCAN single point, 4 runs (spin-polarised): from 11 s (20 atoms, 108 k-points, light settings) to 48 s (40 atoms, 256 k-points) on 16 vCPUs (AMD EPYC), summing to 97 s.", "r²SCAN relaxation, 3 runs (spin-polarised, 5 steps): from 9 s (10 atoms, 7×7×7 k-mesh) to 40 s (40 atoms, 100 k-points) on 16 vCPUs (AMD EPYC), summing to 87 s.", "r²SCAN single point with band energies (10 atoms, 1,024 k-points, bands at 68 k-points, spin-polarised): 12 s on 16 vCPUs (AMD EPYC).", "r²SCAN single point with band energies (10 atoms, 1,024 k-points, bands at 12 k-points, spin-polarised): 18 s on 4 vCPUs (AMD EPYC).", "Together these used 64 vCPU-minutes."]}}